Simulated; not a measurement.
{"formula": "NaBF4", "space_group": "Cmcm", "property": "relaxed structure and ground state", "method": {"name": "PBE0", "program": "dft", "in_general": "The crystal is relaxed with density functional theory in a plane-wave PAW code, using PBE0, a hybrid functional with a quarter of exact exchange, with spin. DFT starts from a learned potential's guess (PET-MAD or PET-OMat) where that lies near the starting structure, and from the starting structure too where the guess goes far. A few collinear magnetic orders are tried wherever a moment survives, and the relaxation keeps the starting symmetry unless such an order lowers it. All this is at 0 K, for perfectly ordered crystals, without zero-point energy, spin–orbit coupling, a Hubbard U or long-range dispersion forces. Here r²SCAN relaxes each crystal first and searches its magnetic orders. PBE0 then relaxes it again on a coarser k-mesh, and its energy is corrected to the usual mesh by the change that r²SCAN shows between the two. In HSE06, where we tested it, that leaves an error of about 2 meV per atom in an insulator, and up to 20 in a metal. Where both functionals give a crystal no moments and a gap of over 0.15 eV, and r²SCAN shows that the coarser mesh displaces its structure, that is corrected in the same way."}, "structure": {"cell": {"a": 6.886, "b": 6.256, "c": 6.862}, "sites": [["Na", "4c", 0, 0.1539, 0.25], ["B", "4c", 0, 0.6613, 0.25], ["F", "8f", 0, 0.2071, 0.585], ["F", "8g", 0.1648, 0.5316, 0.25]], "relaxed_in": "PBE0", "starting_structure": "a measured one from the Crystallography Open Database", "before_relaxation": {"space_group": "Cmcm", "cell": {"a": 6.837, "b": 6.262, "c": 6.792}, "sites": [["Na", "4c", 0, 0.1552, 0.25], ["B", "4c", 0, 0.6608, 0.25], ["F", "8f", 0, 0.208, 0.5846], ["F", "8g", 0.1644, 0.5312, 0.25]]}}, "values": {"volume_Å3_per_atom": 12.32, "density_g_per_cm3": 2.47, "formation_energy_eV_per_atom": -3.104, "band_gap_eV": 11.05, "least_direct_gap_eV": 11.26, "magnetic_order": "none"}, "measured": ["Measured at an unlisted temperature: a = 6.837 Å, b = 6.262 Å and c = 6.792 Å (Brunton, Acta Crystallographica B, 1968; COD 9007507). The relaxed volume is 1.7% larger. In the measured cell, the relaxed fractional coordinates put every atom within 0.01 Å of its measured place."], "notes_on_the_results": {"notes": ["Relaxed NaBF₄: space group Cmcm, 12 atoms in the primitive cell, 12.32 Å³ per atom, 2.47 g/cm³", "Neighbours: Na has 8 F at 2.32 to 2.62 Å. B has 4 F at 1.40 Å. F1 has 1 B at 1.40 Å and 2 Na at 2.32 and 2.53 Å. F2 has 1 B at 1.40 Å and 2 Na at 2.43 and 2.62 Å. The shortest Na–Na distance is 3.93 Å.", "Formation energy: −3.104 eV per atom, from bcc Na (space group Im-3m), α-rhombohedral B (space group R-3m) and F₂ molecules.", "Magnetism: no moments.", "r²SCAN had relaxed the crystal to 11.62 Å³ per atom.", "Band gap (PBE0): 11.05 eV, indirect, from the zone-boundary point k = (1, 0, 0) to Γ. The least direct gap is 11.26 eV, at Γ. On this structure r²SCAN's gap is 8.85 eV, and its least direct gap is 9.08 eV. Here k is in the reciprocal axes of the conventional cell."]}, "run_times": {"this_calculation": ["r²SCAN single point, 4 runs (12 atoms): from 4 s (32 k-points) to 12 s (256 k-points) on 4 vCPUs, summing to 30 s.", "r²SCAN relaxation (12 atoms, 72 k-points, 6 steps): 10 s on 4 vCPUs (AMD EPYC).", "PBE0 relaxation (12 atoms, 32 k-points, 7 steps): 44 s on 16 vCPUs (AMD EPYC).", "r²SCAN single point with band energies, 2 runs (12 atoms, 72 k-points): 7 s (bands at 8 k-points) and 14 s (bands at 91 k-points) on 4 vCPUs (Intel Xeon).", "PBE0 single point (12 atoms, 32 k-points): 5 s on 16 vCPUs (AMD EPYC).", "Together these used 17 vCPU-minutes."]}}